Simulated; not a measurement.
{"formula": "TiPdPtZn", "space_group": "F-43m", "property": "plasma frequency and Fermi velocity", "method": {"name": "r²SCAN", "program": "The DFT code and BoltzTraP2 26.3.1", "known_error": "In our tests on 28 metals, its plasma frequencies missed the measured ones by 13% in the median and were mostly too high, most of all in the magnets Fe and FeSn, at 1.7 and 2.6 times the measured."}, "notes": ["BoltzTraP2 interpolated the bands from 120 irreducible k-points. The sums over the Fermi surface are at 300 K, without spin–orbit coupling. The plasma frequency is Drude's, unscreened. All electrons are taken to have one mean free path λ, which isn't calculated. Correlations that make electrons heavier are left out."], "structure": {"cell": {"a": 6.185}, "sites": [["Ti", "4a", 0, 0, 0], ["Pd", "4c", 0.25, 0.25, 0.25], ["Pt", "4d", 0.75, 0.75, 0.75], ["Zn", "4b", 0.5, 0.5, 0.5]], "relaxed_in": "r²SCAN", "starting_structure": "a calculated one from the Alexandria database"}, "values": {"plasma_frequency_eV": 4.27, "rms_fermi_velocity_1e5_m_per_s": 3.9, "resistivity_times_mean_free_path_1e-16_ohm_m2": 11.0}, "ground_state": {"method": "r²SCAN", "program": "dft", "energy_above_hull_meV_per_atom": 53, "magnetic_order": "none"}, "notes_on_the_results": {"notes": ["On their own k-mesh, these sums have 0.68 states per eV and atom at the Fermi level."]}, "run_times": {"this_property": ["r²SCAN single point with band energies, 3 runs (4 atoms, 9×9×9 k-mesh): from 10 s (bands at 56 k-points) to 22 s (bands at 320 k-points) on 4 vCPUs (Intel Xeon), summing to 45 s.", "BoltzTraP2, band interpolation and Boltzmann transport, 2 runs (4 atoms, 4 bands): 6 s (120 irreducible k-points) and 8 s (56 irreducible k-points) on 4 vCPUs (AMD EPYC).", "Together these used 3.9 vCPU-minutes."]}}